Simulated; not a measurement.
{"material": "amorphous Y₁O₀.₉₁N₀.₃₉ on InP", "family": "amorphous insulators on silicon, germanium and other cubic channels", "design": {"channel": "InP", "host": "Y", "guest": null, "share": 0.4, "nitrogen": 0.3}, "what": "one periodic stack of amorphous Y₁O₀.₉₁N₀.₃₉ and InP(001), with two interfaces", "formula": "In48Y61N27O63P40", "method": "A stack is periodic, with two abrupt interfaces on InP(001), and has no native oxide, interlayer, hydrogen or fixed charge. Both of the channel's faces end in In. The insulator has just enough extra anions to take the electrons of the faces' cut bonds. The insulator was melted and quenched between the faces by the learned potential PET-MAD, with every mass set to 25 u, under restraints that keep the channel whole, its back bonds free of anions, the anions apart and the film unpolarised. Then r²SCAN relaxed it for up to about eight steps at one k-point, with the channel's inner planes held, and lined up the two sides by the potentials at their atoms. The insulator's edges are medians over 6 cells of the glass alone, which PET-MAD quenched and r²SCAN relaxed. They are from PBE0 with 1/ε∞ of exact exchange, in one snapshot of PET-MAD's zero-point and 300 K vibrations. The channel's edges are HSE06's at r²SCAN's lattice, with the valence edge raised as spin–orbit coupling raises r²SCAN's. The code is our DFT code, but for the channel's lattice and spin–orbit shift and the glass's ε∞, which are VASP's.", "check_against_measurements": {"summary": "This method failed its check, against internal photoemission from one group on 12 channels and photoemission from seven groups on silicon. Between channels, a change in the insulator's conduction edge over the channel's valence edge was 0.68 eV off (root mean square), where 0.5 was allowed and predicting no change gives 0.70. A change of insulator was 0.69 eV off for electrons, against 0.64, and 0.87 for holes, against 0.92. Without silica, both were about twice as far off as predicting no change. Against internal photoemission, the conduction edges of insulators other than silica lay 0.5 eV too low on silicon, on average, and 0.5 eV too high on germanium. Barriers for holes were 0.7 eV too high on average, and Al₂O₃'s and HfO₂'s on silicon 0.9 to 2.3 eV too high. Nine of the alloy channels weren't compared, SiGe among them. The channel's gap, which the barrier for electrons subtracts, is unchecked, as are the density, the permittivity and the bonds.", "properties": {}}, "caveats": ["The potential feels no long-range field, and it sets where the ions near the interface end up, and so the interface's dipole. Melting eight pairs again in r²SCAN moved their mean barriers by up to 0.7 eV, and the standard errors leave that out.", "A stack has a gap if r²SCAN gives it over 0.3 eV at its one k-point. The others are averaged in, and the mean is unsound if they are the majority.", "By our own rule, a cell is partly crystallised if its cations' strongest Bragg peak is over half a perfect crystal's. Glassy ones have 0.15 to 0.4 of it, and some lie between.", "The hybrid's gaps of these glasses can miss those of real films by about 2 eV either way. Silica's is 9.9 eV against a measured 8.9 (Afanas'ev and Stesmans, 2000)."], "caution": "Some of these results are doubtful; see the notes after them.", "this_stack": {"electron_barrier_ev": 1.848, "hole_barrier_ev": 0.263, "r2scan_gap_at_one_k_point_ev": 1.027}, "mean_of_all_stacks": {"electron_barrier_ev": 1.646, "hole_barrier_ev": 0.465, "percent_with_a_gap": 80.0}, "partly_crystallised": false, "strongest_bragg_peak_of_the_cations": 0.291, "mean_atom_of_the_channel_faces": {"bonds_to_insulator_anions": 2.0, "bonds_to_insulator_cations": 0.125, "bonds_along_the_face": 0.125, "share_with_under_four_bonds": 0.062}, "largest_force_left_ev_angstrom": 0.141, "quench_ps": 13.8, "structure_from_learned_potential": {"lattice_angstrom": [[11.81, 0.0, 0.0], [0.0, 11.81, 0.0], [0.0, 0.0, 33.715]], "sites_fractional": [["In", 0.0344, 0.044, 0.4327], ["In", 0.2332, 0.238, 0.4378], ["In", 0.0322, 0.5509, 0.4342], ["In", 0.2579, 0.7627, 0.4359], ["In", 0.5015, 0.975, 0.4595], ["In", 0.737, 0.2278, 0.4395], ["In", 0.4791, 0.4928, 0.4415], ["In", 0.7643, 0.7546, 0.431], ["P", 0.1181, 0.3797, 0.3963], ["P", 0.378, 0.115, 0.4009], ["P", 0.1229, 0.8831, 0.3942], ["P", 0.3767, 0.6265, 0.3931], ["P", 0.6199, 0.3745, 0.3997], ["P", 0.872, 0.1248, 0.3934], ["P", 0.6234, 0.8849, 0.3985], ["P", 0.879, 0.6241, 0.3899], ["In", 0.9996, 0.2536, 0.3498], ["In", 0.2558, 0.0051, 0.351], ["In", 0.0037, 0.757, 0.3484], ["In", 0.2509, 0.4992, 0.3505], ["In", 0.4934, 0.2455, 0.3534], ["In", 0.7469, 0.9978, 0.3499], ["In", 0.5042, 0.7531, 0.3513], ["In", 0.7431, 0.4936, 0.3506], ["P", 0.125, 0.125, 0.3065], ["P", 0.375, 0.375, 0.3065], ["P", 0.125, 0.625, 0.3065], ["P", 0.375, 0.875, 0.3065], ["P", 0.625, 0.125, 0.3065], ["P", 0.875, 0.375, 0.3065], ["P", 0.625, 0.625, 0.3065], ["P", 0.875, 0.875, 0.3065], ["In", 0.0, 0.0, 0.2627], ["In", 0.25, 0.25, 0.2627], ["In", 0.0, 0.5, 0.2627], ["In", 0.25, 0.75, 0.2627], ["In", 0.5, 0.0, 0.2627], ["In", 0.75, 0.25, 0.2627], ["In", 0.5, 0.5, 0.2627], ["In", 0.75, 0.75, 0.2627], ["P", 0.125, 0.375, 0.2189], ["P", 0.375, 0.125, 0.2189], ["P", 0.125, 0.875, 0.2189], ["P", 0.375, 0.625, 0.2189], ["P", 0.625, 0.375, 0.2189], ["P", 0.875, 0.125, 0.2189], ["P", 0.625, 0.875, 0.2189], ["P", 0.875, 0.625, 0.2189], ["In", 0.0, 0.25, 0.1751], ["In", 0.25, 0.0, 0.1751], ["In", 0.0, 0.75, 0.1751], ["In", 0.25, 0.5, 0.1751], ["In", 0.5, 0.25, 0.1751], ["In", 0.75, 0.0, 0.1751], ["In", 0.5, 0.75, 0.1751], ["In", 0.75, 0.5, 0.1751], ["P", 0.125, 0.125, 0.1314], ["P", 0.375, 0.375, 0.1314], ["P", 0.125, 0.625, 0.1314], ["P", 0.375, 0.875, 0.1314], ["P", 0.625, 0.125, 0.1314], ["P", 0.875, 0.375, 0.1314], ["P", 0.625, 0.625, 0.1314], ["P", 0.875, 0.875, 0.1314], ["In", 0.9988, 0.9992, 0.0867], ["In", 0.2525, 0.2505, 0.0854], ["In", 0.0123, 0.4898, 0.0891], ["In", 0.2518, 0.748, 0.0868], ["In", 0.4948, 0.005, 0.087], ["In", 0.7486, 0.249, 0.0881], ["In", 0.499, 0.4991, 0.0878], ["In", 0.7452, 0.7576, 0.0875], ["P", 0.1364, 0.3795, 0.0385], ["P", 0.3916, 0.1431, 0.0388], ["P", 0.124, 0.8707, 0.0374], ["P", 0.3737, 0.6191, 0.0423], ["P", 0.62, 0.3694, 0.0445], ["P", 0.868, 0.1213, 0.043], ["P", 0.6076, 0.87, 0.0414], ["P", 0.8922, 0.6314, 0.0518], ["In", 0.9818, 0.2674, 0.0032], ["In", 0.279, 0.9933, 0.0064], ["In", 0.0398, 0.6857, 0.9993], ["In", 0.2825, 0.4876, 0.9891], ["In", 0.5219, 0.2781, 0.9821], ["In", 0.715, 0.0148, 0.0012], ["In", 0.5107, 0.7214, 0.9956], ["In", 0.7641, 0.5001, 0.0152], ["Y", 0.3652, 0.6412, 0.7432], ["Y", 0.5816, 0.5079, 0.8141], ["O", 0.2363, 0.8228, 0.6429], ["O", 0.8311, 0.2715, 0.4879], ["N", 0.4548, 0.6912, 0.9368], ["N", 0.7904, 0.9281, 0.6654], ["N", 0.7215, 0.3631, 0.6068], ["Y", 0.6802, 0.2012, 0.9069], ["Y", 0.0036, 0.3221, 0.5005], ["Y", 0.4891, 0.7445, 0.5068], ["O", 0.5991, 0.3329, 0.525], ["O", 0.2636, 0.7927, 0.727], ["Y", 0.6244, 0.7514, 0.6038], ["O", 0.327, 0.9456, 0.9512], ["O", 0.9529, 0.6166, 0.5585], ["Y", 0.6314, 0.9984, 0.6837], ["Y", 0.5562, 0.5198, 0.9311], ["N", 0.9529, 0.0479, 0.7491], ["O", 0.631, 0.1335, 0.9664], ["Y", 0.0842, 0.4408, 0.6806], ["Y", 0.0986, 0.5119, 0.5838], ["Y", 0.8196, 0.5296, 0.605], ["O", 0.8234, 0.9009, 0.9716], ["O", 0.1742, 0.3917, 0.5391], ["O", 0.7023, 0.5824, 0.5577], ["Y", 0.565, 0.2552, 0.6273], ["Y", 0.7402, 0.8994, 0.5125], ["O", 0.7596, 0.837, 0.5705], ["N", 0.6759, 0.192, 0.6776], ["O", 0.1345, 0.9106, 0.7995], ["O", 0.0947, 0.9114, 0.5374], ["Y", 0.3758, 0.3464, 0.8849], ["Y", 0.0433, 0.2271, 0.6188], ["Y", 0.3003, 0.1757, 0.6801], ["N", 0.355, 0.8644, 0.4741], ["O", 0.9543, 0.2567, 0.557], ["O", 0.5119, 0.3305, 0.7866], ["O", 0.4759, 0.679, 0.5701], ["Y", 0.0084, 0.1841, 0.8911], ["N", 0.7895, 0.8821, 0.8004], ["Y", 0.3498, 0.4739, 0.6573], ["N", 0.3816, 0.1401, 0.5303], ["Y", 0.1692, 0.9649, 0.7278], ["N", 0.6312, 0.6825, 0.8302], ["N", 0.4004, 0.3952, 0.9538], ["Y", 0.7844, 0.9328, 0.866], ["Y", 0.1378, 0.7073, 0.6848], ["O", 0.766, 0.4872, 0.8066], ["O", 0.5489, 0.8691, 0.7219], ["N", 0.4513, 0.5497, 0.4994], ["O", 0.3519, 0.0072, 0.7077], ["O", 0.6598, 0.8568, 0.9046], ["N", 0.9589, 0.6612, 0.7913], ["Y", 0.3283, 0.3486, 0.7597], ["Y", 0.1572, 0.9677, 0.6113], ["O", 0.8879, 0.7744, 0.4854], ["O", 0.3452, 0.3601, 0.4633], ["Y", 0.2726, 0.7877, 0.8183], ["Y", 0.3074, 0.7112, 0.5969], ["O", 0.5948, 0.0917, 0.7596], ["N", 0.7277, 0.6458, 0.6438], ["N", 0.5402, 0.9074, 0.6314], ["Y", 0.6202, 0.5863, 0.6945], ["Y", 0.0156, 0.2263, 0.7516], ["O", 0.0278, 0.1619, 0.9571], ["O", 0.6609, 0.6179, 0.9818], ["N", 0.4385, 0.6419, 0.6731], ["O", 0.0024, 0.4184, 0.7711], ["Y", 0.9456, 0.0221, 0.6821], ["O", 0.6988, 0.0996, 0.8443], ["O", 0.3651, 0.8539, 0.874], ["Y", 0.9958, 0.0719, 0.5428], ["O", 0.6572, 0.3638, 0.9383], ["O", 0.2864, 0.3204, 0.8258], ["Y", 0.2805, 0.7742, 0.9289], ["Y", 0.3632, 0.0365, 0.8929], ["Y", 0.0842, 0.9208, 0.8702], ["O", 0.4004, 0.1511, 0.6216], ["Y", 0.8156, 0.611, 0.51], ["O", 0.1631, 0.1306, 0.5761], ["N", 0.9773, 0.5892, 0.692], ["N", 0.8443, 0.2899, 0.8857], ["O", 0.0915, 0.8442, 0.9334], ["Y", 0.7793, 0.9968, 0.6025], ["O", 0.7503, 0.6866, 0.7295], ["O", 0.312, 0.9107, 0.5719], ["O", 0.3867, 0.0619, 0.8176], ["O", 0.0272, 0.222, 0.8222], ["O", 0.4347, 0.3948, 0.6011], ["Y", 0.7683, 0.7382, 0.9418], ["O", 0.7192, 0.4296, 0.7099], ["Y", 0.8068, 0.3229, 0.6661], ["Y", 0.2639, 0.9944, 0.5162], ["N", 0.4863, 0.1966, 0.8861], ["O", 0.258, 0.4879, 0.7183], ["O", 0.1708, 0.7293, 0.8698], ["Y", 0.5336, 0.1727, 0.8231], ["O", 0.1725, 0.621, 0.9611], ["O", 0.9784, 0.4156, 0.6237], ["O", 0.1461, 0.0641, 0.6681], ["Y", 0.8714, 0.5425, 0.7477], ["O", 0.2086, 0.3106, 0.6401], ["Y", 0.0332, 0.6624, 0.9061], ["O", 0.5364, 0.5881, 0.7562], ["Y", 0.8728, 0.3414, 0.8232], ["N", 0.5585, 0.9207, 0.5196], ["Y", 0.4817, 0.0137, 0.577], ["O", 0.92, 0.6325, 0.9556], ["O", 0.2575, 0.6141, 0.7958], ["O", 0.6693, 0.7126, 0.4816], ["N", 0.1072, 0.1442, 0.4774], ["O", 0.9803, 0.2598, 0.685], ["N", 0.2138, 0.1986, 0.7472], ["N", 0.0221, 0.8521, 0.7017], ["O", 0.4327, 0.3118, 0.7002], ["O", 0.724, 0.5852, 0.9024], ["N", 0.1864, 0.0788, 0.8781], ["Y", 0.3023, 0.2547, 0.5768], ["Y", 0.2086, 0.1546, 0.8171], ["Y", 0.5452, 0.4851, 0.5569], ["Y", 0.6206, 0.2798, 0.7342], ["O", 0.9705, 0.5214, 0.8674], ["Y", 0.636, 0.7716, 0.7739], ["Y", 0.2647, 0.5151, 0.5003], ["O", 0.6394, 0.1275, 0.5867], ["Y", 0.5304, 0.7607, 0.8776], ["O", 0.4382, 0.8076, 0.7896], ["O", 0.8163, 0.0534, 0.536], ["Y", 0.0875, 0.5455, 0.8113], ["Y", 0.8335, 0.4433, 0.9218], ["Y", 0.8168, 0.6479, 0.8409], ["Y", 0.9601, 0.8467, 0.7717], ["Y", 0.982, 0.9783, 0.9574], ["O", 0.6053, 0.1284, 0.4623], ["O", 0.2031, 0.6424, 0.5487], ["Y", 0.0592, 0.7377, 0.5187], ["O", 0.4881, 0.4818, 0.871], ["O", 0.8773, 0.3961, 0.9825], ["N", 0.1989, 0.5715, 0.6345], ["Y", 0.7507, 0.2452, 0.5497], ["N", 0.964, 0.0477, 0.61], ["O", 0.9426, 0.4915, 0.4842], ["O", 0.8908, 0.77, 0.8849], ["Y", 0.4102, 0.839, 0.6753], ["Y", 0.4444, 0.9758, 0.7621], ["N", 0.9373, 0.015, 0.8937], ["Y", 0.4809, 0.2413, 0.4901], ["O", 0.7939, 0.2529, 0.7718], ["Y", 0.7795, 0.0682, 0.7804], ["Y", 0.8524, 0.7486, 0.6795], ["N", 0.1511, 0.6443, 0.4665]]}, "structure_after_r2scan": {"lattice_angstrom": [[11.81, 0.0, 0.0], [0.0, 11.81, 0.0], [0.0, 0.0, 33.715]], "sites_fractional": [["In", 0.0322, 0.0404, 0.4331], ["In", 0.232, 0.2306, 0.4381], ["In", 0.0314, 0.5438, 0.4339], ["In", 0.2572, 0.7592, 0.4369], ["In", 0.5017, 0.9695, 0.4644], ["In", 0.734, 0.2226, 0.4404], ["In", 0.474, 0.487, 0.4418], ["In", 0.7622, 0.7503, 0.4318], ["P", 0.1201, 0.3752, 0.3957], ["P", 0.3782, 0.1102, 0.4011], ["P", 0.1223, 0.88, 0.3943], ["P", 0.3767, 0.6247, 0.3931], ["P", 0.6187, 0.3715, 0.4001], ["P", 0.8701, 0.1224, 0.3935], ["P", 0.6226, 0.8837, 0.3999], ["P", 0.8771, 0.6209, 0.39], ["In", 0.998, 0.2519, 0.3503], ["In", 0.2546, 0.0037, 0.3514], ["In", 0.0011, 0.7546, 0.3491], ["In", 0.2503, 0.498, 0.3508], ["In", 0.4915, 0.2431, 0.3541], ["In", 0.745, 0.9951, 0.3505], ["In", 0.5051, 0.7527, 0.3521], ["In", 0.7415, 0.4915, 0.351], ["P", 0.125, 0.125, 0.3065], ["P", 0.375, 0.375, 0.3065], ["P", 0.125, 0.625, 0.3065], ["P", 0.375, 0.875, 0.3065], ["P", 0.625, 0.125, 0.3065], ["P", 0.875, 0.375, 0.3065], ["P", 0.625, 0.625, 0.3065], ["P", 0.875, 0.875, 0.3065], ["In", 0.0, 0.0, 0.2627], ["In", 0.25, 0.25, 0.2627], ["In", 0.0, 0.5, 0.2627], ["In", 0.25, 0.75, 0.2627], ["In", 0.5, 0.0, 0.2627], ["In", 0.75, 0.25, 0.2627], ["In", 0.5, 0.5, 0.2627], ["In", 0.75, 0.75, 0.2627], ["P", 0.125, 0.375, 0.2189], ["P", 0.375, 0.125, 0.2189], ["P", 0.125, 0.875, 0.2189], ["P", 0.375, 0.625, 0.2189], ["P", 0.625, 0.375, 0.2189], ["P", 0.875, 0.125, 0.2189], ["P", 0.625, 0.875, 0.2189], ["P", 0.875, 0.625, 0.2189], ["In", 0.0, 0.25, 0.1751], ["In", 0.25, 0.0, 0.1751], ["In", 0.0, 0.75, 0.1751], ["In", 0.25, 0.5, 0.1751], ["In", 0.5, 0.25, 0.1751], ["In", 0.75, 0.0, 0.1751], ["In", 0.5, 0.75, 0.1751], ["In", 0.75, 0.5, 0.1751], ["P", 0.125, 0.125, 0.1314], ["P", 0.375, 0.375, 0.1314], ["P", 0.125, 0.625, 0.1314], ["P", 0.375, 0.875, 0.1314], ["P", 0.625, 0.125, 0.1314], ["P", 0.875, 0.375, 0.1314], ["P", 0.625, 0.625, 0.1314], ["P", 0.875, 0.875, 0.1314], ["In", 0.0001, 0.9976, 0.0862], ["In", 0.2532, 0.2497, 0.0849], ["In", 0.0125, 0.4885, 0.0885], ["In", 0.2523, 0.7483, 0.0862], ["In", 0.4955, 0.0043, 0.0861], ["In", 0.7487, 0.2489, 0.0878], ["In", 0.4995, 0.4991, 0.0869], ["In", 0.7462, 0.7566, 0.0871], ["P", 0.136, 0.3776, 0.038], ["P", 0.3954, 0.147, 0.0389], ["P", 0.1248, 0.8711, 0.0368], ["P", 0.3755, 0.6209, 0.0415], ["P", 0.6225, 0.3707, 0.0441], ["P", 0.868, 0.1205, 0.0437], ["P", 0.6094, 0.8684, 0.0409], ["P", 0.8927, 0.6306, 0.052], ["In", 0.982, 0.2623, 0.0025], ["In", 0.2783, 0.0003, 0.0065], ["In", 0.0393, 0.6868, 0.9995], ["In", 0.2843, 0.4871, 0.9891], ["In", 0.529, 0.284, 0.9801], ["In", 0.719, 0.0133, 0.0009], ["In", 0.5151, 0.7184, 0.9935], ["In", 0.7669, 0.5012, 0.0133], ["Y", 0.364, 0.6216, 0.7388], ["Y", 0.5815, 0.5023, 0.8125], ["O", 0.2369, 0.8156, 0.6452], ["O", 0.8299, 0.262, 0.4886], ["N", 0.4622, 0.6952, 0.9337], ["N", 0.7903, 0.922, 0.6682], ["N", 0.7178, 0.356, 0.6066], ["Y", 0.6816, 0.1977, 0.9067], ["Y", 0.0036, 0.3119, 0.501], ["Y", 0.4892, 0.7338, 0.5077], ["O", 0.5989, 0.3259, 0.5248], ["O", 0.2718, 0.786, 0.7332], ["Y", 0.6234, 0.743, 0.6044], ["O", 0.3312, 0.9458, 0.9529], ["O", 0.9504, 0.608, 0.5571], ["Y", 0.6303, 0.9901, 0.6854], ["Y", 0.5603, 0.5219, 0.9259], ["N", 0.9575, 0.0455, 0.7495], ["O", 0.6369, 0.1346, 0.9671], ["Y", 0.0845, 0.4384, 0.6784], ["Y", 0.0968, 0.5048, 0.5827], ["Y", 0.8176, 0.5219, 0.6041], ["O", 0.8221, 0.9023, 0.9683], ["O", 0.1727, 0.3828, 0.5387], ["O", 0.7022, 0.5752, 0.5568], ["Y", 0.5637, 0.2467, 0.6276], ["Y", 0.7429, 0.8871, 0.5148], ["O", 0.7606, 0.8301, 0.5732], ["N", 0.6768, 0.1826, 0.6773], ["O", 0.1417, 0.9106, 0.7986], ["O", 0.0911, 0.9027, 0.537], ["Y", 0.3752, 0.3405, 0.8847], ["Y", 0.0437, 0.2206, 0.6191], ["Y", 0.302, 0.1688, 0.6796], ["N", 0.3543, 0.8583, 0.4763], ["O", 0.9524, 0.2478, 0.5575], ["O", 0.5125, 0.3256, 0.7852], ["O", 0.4744, 0.669, 0.5708], ["Y", 0.0118, 0.1788, 0.8897], ["N", 0.7902, 0.8789, 0.7998], ["Y", 0.3492, 0.4626, 0.6552], ["N", 0.3826, 0.1302, 0.5288], ["Y", 0.1708, 0.9662, 0.7288], ["N", 0.6307, 0.6738, 0.831], ["N", 0.4023, 0.3982, 0.9533], ["Y", 0.7892, 0.9292, 0.8647], ["Y", 0.1381, 0.7033, 0.6875], ["O", 0.766, 0.4817, 0.8067], ["O", 0.5449, 0.8597, 0.7244], ["N", 0.4485, 0.5409, 0.5], ["O", 0.3543, 0.0015, 0.7083], ["O", 0.6547, 0.857, 0.9002], ["N", 0.9594, 0.6592, 0.7919], ["Y", 0.3288, 0.3421, 0.7593], ["Y", 0.1578, 0.9599, 0.6125], ["O", 0.8844, 0.7655, 0.4857], ["O", 0.3408, 0.3549, 0.4633], ["Y", 0.2721, 0.7753, 0.8132], ["Y", 0.306, 0.7043, 0.5977], ["O", 0.5955, 0.0871, 0.7601], ["N", 0.7286, 0.638, 0.644], ["N", 0.5401, 0.8987, 0.6329], ["Y", 0.6225, 0.5785, 0.6946], ["Y", 0.0161, 0.2242, 0.7514], ["O", 0.0263, 0.1541, 0.9569], ["O", 0.6621, 0.6165, 0.9806], ["N", 0.4364, 0.6326, 0.6723], ["O", 0.0034, 0.4156, 0.7749], ["Y", 0.9467, 0.0146, 0.6829], ["O", 0.7001, 0.0958, 0.8443], ["O", 0.3347, 0.852, 0.8749], ["Y", 0.9931, 0.0624, 0.5446], ["O", 0.6575, 0.3635, 0.9389], ["O", 0.2912, 0.3147, 0.8256], ["Y", 0.286, 0.7739, 0.9323], ["Y", 0.3644, 0.0359, 0.8921], ["Y", 0.1033, 0.9181, 0.8683], ["O", 0.3991, 0.1421, 0.621], ["Y", 0.814, 0.598, 0.5083], ["O", 0.1634, 0.1201, 0.576], ["N", 0.9809, 0.5856, 0.6934], ["N", 0.8457, 0.2831, 0.8858], ["O", 0.0995, 0.8378, 0.9304], ["Y", 0.777, 0.9903, 0.6046], ["O", 0.7518, 0.6789, 0.73], ["O", 0.3097, 0.9026, 0.5732], ["O", 0.3894, 0.0622, 0.8191], ["O", 0.0288, 0.2162, 0.8222], ["O", 0.4329, 0.3844, 0.5997], ["Y", 0.7638, 0.738, 0.9386], ["O", 0.7189, 0.4216, 0.7091], ["Y", 0.8063, 0.315, 0.6657], ["Y", 0.2596, 0.9879, 0.5175], ["N", 0.4885, 0.1939, 0.887], ["O", 0.258, 0.4751, 0.7159], ["O", 0.1532, 0.7086, 0.8594], ["Y", 0.5362, 0.1718, 0.8235], ["O", 0.1748, 0.6225, 0.9622], ["O", 0.9764, 0.4103, 0.6225], ["O", 0.1477, 0.0592, 0.668], ["Y", 0.8767, 0.5373, 0.7488], ["O", 0.2102, 0.3031, 0.6386], ["Y", 0.0324, 0.6635, 0.9057], ["O", 0.5354, 0.5862, 0.7556], ["Y", 0.8761, 0.3379, 0.8228], ["N", 0.5611, 0.9076, 0.5224], ["Y", 0.4808, 0.0039, 0.5781], ["O", 0.9197, 0.6393, 0.9567], ["O", 0.2652, 0.5986, 0.7937], ["O", 0.6666, 0.701, 0.4811], ["N", 0.1069, 0.1393, 0.4777], ["O", 0.981, 0.2571, 0.6848], ["N", 0.2156, 0.1918, 0.747], ["N", 0.0256, 0.8469, 0.7031], ["O", 0.4346, 0.3054, 0.6982], ["O", 0.7312, 0.5777, 0.9022], ["N", 0.1914, 0.0843, 0.8788], ["Y", 0.3019, 0.2455, 0.5765], ["Y", 0.2103, 0.1524, 0.8166], ["Y", 0.5456, 0.4769, 0.5573], ["Y", 0.6217, 0.2722, 0.7336], ["O", 0.9695, 0.5161, 0.8695], ["Y", 0.6386, 0.7663, 0.7746], ["Y", 0.2607, 0.5091, 0.5005], ["O", 0.637, 0.1188, 0.5871], ["Y", 0.5211, 0.7731, 0.8698], ["O", 0.455, 0.8195, 0.8023], ["O", 0.8142, 0.0437, 0.5372], ["Y", 0.0898, 0.5506, 0.8147], ["Y", 0.8402, 0.4381, 0.9208], ["Y", 0.8151, 0.6414, 0.8413], ["Y", 0.9613, 0.8432, 0.7718], ["Y", 0.9846, 0.9709, 0.9534], ["O", 0.6025, 0.1234, 0.4637], ["O", 0.2016, 0.6359, 0.5487], ["Y", 0.0562, 0.7296, 0.5182], ["O", 0.4898, 0.47, 0.8687], ["O", 0.8816, 0.3951, 0.9823], ["N", 0.1958, 0.5638, 0.6342], ["Y", 0.7481, 0.2348, 0.5498], ["N", 0.9624, 0.0417, 0.6111], ["O", 0.9447, 0.4817, 0.4837], ["O", 0.885, 0.765, 0.8859], ["Y", 0.4106, 0.8327, 0.6768], ["Y", 0.4459, 0.9716, 0.7642], ["N", 0.9488, 0.0063, 0.8901], ["Y", 0.4787, 0.2384, 0.4897], ["O", 0.7969, 0.2487, 0.7715], ["Y", 0.7827, 0.0649, 0.7801], ["Y", 0.8522, 0.741, 0.68], ["N", 0.1494, 0.6386, 0.4664]]}, "definitions": "The barrier for holes is the channel's valence edge less the insulator's, and that for electrons is the insulator's conduction edge less the channel's. By our own rule, the glass's valence edge passes over one filled level for every 20 anions, which in oxides usually puts it 0.2 to 0.7 eV under the highest, and with nitrogen can put it further. Its conduction edge passes over up to as many empty levels that are spread over fewer than ten atoms.", "notes_on_the_results": {"caveats": ["Half or more of this design's stacks partly crystallised, so its mean barriers aren't those of a wholly amorphous insulator."]}, "run_times": ["r²SCAN and HSE06 on the channel's crystal in our DFT code (8 atoms): 28 s on 16 vCPUs (AMD EPYC).", "melt, quench and vibrations of the glass with PET-MAD, 6 runs (99 atoms): 997 to 1,136 s each on 4 vCPUs (Intel Xeon).", "r²SCAN relaxation of the glass in our DFT code, 6 runs (99 atoms): 90 to 743 s each on 16 vCPUs (AMD EPYC).", "levels of the glass in our DFT code, once with HSE06 and twice with dielectric-dependent PBE0, 6 runs (99 atoms): 201 to 365 s each on 16 vCPUs (AMD EPYC).", "melt and quench of the insulator on the channel with PET-MAD, 10 runs (239 atoms): 872 to 1,467 s each on 16 vCPUs (AMD EPYC).", "r²SCAN relaxation of the stack in our DFT code, 10 runs (239 atoms): 230 to 453 s each on 16 vCPUs (AMD EPYC)."]}